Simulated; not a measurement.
{"formula": "CsAcCoO4", "space_group": "P2_1/m", "property": "refractive index and optical absorption", "method": {"name": "r²SCAN+U by independent particles, moved to HSE06's gap, without excitons, local fields, phonons or spin–orbit coupling", "program": "dft", "known_error": "We have no test on magnets, and in our tests on 54 other crystals with direct gaps over 1.2 eV, it missed the refractive index measured below the gap by 3% on average."}, "notes": ["In a magnet one shift for all transitions is crude, and those within an ion's own shell, which colour many such crystals, are missing.", "The onsets share the error of HSE06's gap. In our tests on 44 magnetic insulators of 3d metals, HSE06 missed the measured gap, mostly an edge of absorption, by 0.7 eV on average, and was usually too wide.", "The remaining notes are on the crystal's structure and ground state.", "In our tests on oxides, the gap in r²SCAN with a U missed measured ones by 0.5 eV on average, and was about as often too wide as too narrow.", "r²SCAN+U can choose the wrong magnetic order, or give one to a crystal that really has none."], "values": {"refractive_index_at_long_wavelengths": 1.89, "electronic_permittivity": 3.59, "refractive_index_at_589_nm": 1.97, "refractive_index_at_589_nm_by_polarisation": {"along b": 1.92, "nearly perpendicular to the ab plane": 1.93, "at 5° from a": 2.05}, "birefringence_at_long_wavelengths": 0.111, "birefringence_at_589_nm": 0.133, "abbe_number": 14, "onset_of_direct_absorption_at_1_per_μm_eV": 3.2, "onset_above_band_gap_eV": 0.04, "onset_of_direct_absorption_at_10_per_μm_eV": 3.64, "direct_absorption_at_589_nm_per_μm": 0, "efficiency_of_an_ideal_solar_cell_0.5_μm_thick_by_direct_absorption_percent": 2.7}, "structure": {"cell": {"a": 6.199, "b": 5.858, "c": 8.138, "beta": 106.1}, "sites": [["Cs", "2e", 0.2219, 0.25, 0.4328], ["Co", "2e", 0.728, 0.25, 0.8322], ["Ac", "2e", 0.2655, 0.25, 0.9435], ["O", "2e", 0.9105, 0.25, 0.6982], ["O", "2e", 0.9112, 0.25, 0.0465], ["O", "4f", 0.4602, 0.5126, 0.1821]], "relaxed_in": "r²SCAN+U (U = 2.3 eV on Co)", "starting_structure": "a calculated one from the Alexandria database"}, "ground_state": {"method": "r²SCAN+U", "program": "dft", "energy_above_hull_meV_per_atom": 74, "magnetic_order": "antiferromagnetic"}, "notes_on_the_results": {"notes": ["Every transition is moved up by 1.27 eV, which makes the least direct gap 3.18 eV, as in HSE06. That is also its band gap, to within 0.02 eV.", "The transition across r²SCAN+U's least direct gap is forbidden or nearly so: its Kane energy 2|p|²/m is under 0.01 eV. No transition at that point up to 3.0 eV higher has a mean Kane energy of 1 eV.", "Some polarisation reaches 1 per μm at 3.19 eV, and at 3.56 eV all of them do, a spread of 0.38 eV. The first polarisation lies at 18° from a and the last at 35° from c, 79° apart.", "Up to 10 eV, the mean ε₂, smoothed by 0.1 eV, has 5 peaks, of which the lowest in energy and the most prominent are 2.3 at 3.8 eV, 2.6 at 4.2 eV, 2.9 at 4.7 eV and 3.1 at 6.9 eV.", "Sunlight (AM1.5G) offers 1.1 mA/cm² above the band gap of 3.17 eV, of which a film 500 nm thick on a mirror, with no reflection at its front, absorbs 1.0. With only the radiative loss of a perfect absorber with that gap, a film's efficiency would be 2.7%."]}, "run_times": {"this_property": ["HSE06 single point with band energies (28 atoms, 8 k-points, bands at 3 k-points, spin-polarised): 1.9 min on 32 vCPUs (Intel Xeon).", "r²SCAN+U single point with independent-particle optics, 2 runs (28 atoms, 80 k-points, spin-polarised): 2.4 min (1 k-point for the optics, 113 empty bands) and 2.3 h (177 empty bands, k·p interpolation between the k-points) on 16 vCPUs (Intel Xeon).", "Together these used 38 vCPU-hours."]}}